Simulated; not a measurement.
{"formula": "NaH", "space_group": "Fm-3m", "property": "relaxed structure and ground state", "method": {"name": "vdW-DF-cx", "program": "VASP 6.6.1", "in_general": "The crystal is relaxed with density functional theory in VASP, a plane-wave PAW code, using vdW-DF-cx, a nonlocal van der Waals functional, with spin. DFT starts from a learned potential's guess (PET-MAD or PET-OMat) where that lies near the starting structure, and from the starting structure too where the guess goes far. A few collinear magnetic orders are tried wherever a moment survives, and the relaxation keeps the starting symmetry unless such an order lowers it. All this is at 0 K, for perfectly ordered crystals, without zero-point energy, spin–orbit coupling or a Hubbard U. VASP gives the energies, forces and stresses, and our own optimiser moves the atoms and the cell, with the stress corrected for the finite cutoff."}, "structure": {"cell": {"a": 4.867}, "sites": [["Na", "4a", 0, 0, 0], ["H", "4b", 0.5, 0.5, 0.5]], "relaxed_in": "vdW-DF-cx", "starting_structure": "a measured one from the Crystallography Open Database", "before_relaxation": {"space_group": "Fm-3m", "cell": {"a": 4.88}, "sites": [["Na", "4a", 0, 0, 0], ["H", "4b", 0.5, 0.5, 0.5]]}}, "values": {"volume_Å3_per_atom": 14.41, "density_g_per_cm3": 1.38, "formation_energy_eV_per_atom": -0.243, "band_gap_eV": 3.87, "least_direct_gap_eV": 4.7, "magnetic_order": "none"}, "measured": ["Measured at an unlisted temperature: a = 4.880 Å (Wyckoff, Crystal Structures, volume 1, 1963; COD 9008680). The relaxed volume is 0.8% smaller."], "notes_on_the_results": {"notes": ["Relaxed NaH: space group Fm-3m, 2 atoms in the primitive cell, 14.41 Å³ per atom, 1.38 g/cm³", "Neighbours: Na has 6 H at 2.43 Å [NaH₆ octahedron]. H has 6 Na at 2.43 Å. The shortest Na–Na distance is 3.44 Å.", "Formation energy: −0.243 eV per atom, from bcc Na (space group Im-3m) and H₂ molecules.", "Magnetism: no moments survive from a start with parallel spins.", "Band gap (vdW-DF-cx): 3.87 eV, indirect, from W to L. The least direct gap is 4.70 eV, at L."]}, "run_times": {"this_calculation": ["VASP, vdW-DF-cx single point (2 atoms, 6×6×6 k-mesh, spin-polarised, light settings): 6 s on 16 vCPUs (Intel Xeon).", "The learned potential PET-OMat, finite-difference Hessian to precondition DFT's relaxation, 3 runs (2 atoms): 9 s each on 4 vCPUs (AMD EPYC), summing to 27 s.", "VASP, vdW-DF-cx relaxation, 3 runs (2 atoms, 3 steps): from 12 s (6×6×6 k-mesh) to 17 s (9×9×9 k-mesh) on 16 vCPUs (Intel Xeon), summing to 45 s.", "VASP, vdW-DF-cx single point with band energies (2 atoms, 7×7×7 k-mesh, bands at 80 k-points): 11 s on 16 vCPUs (Intel Xeon).", "Together these used 18 vCPU-minutes."]}}